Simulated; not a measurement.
{"title": "Solution and diffusion of Cl in amorphous W₂C", "host": "amorphous W₂C", "guest": "Cl", "method": "Plane-wave PAW DFT in VASP 6.6.1, as means over periodic cells of 100 to 120 atoms that learned potentials quenched. The learned potential PET-MAD-S 1.6 mapped the guest's sites and hops. r²SCAN chose among them, and relaxed the lowest site and the highest saddle. PBEsol and RPBE are single points on those structures, scaled to their own volumes of the host, and may themselves prefer others. The searches, relaxations and vibrations used 400 eV, the k-point (¼, ¼, ¼), Gaussian smearing of 0.15 eV and, for most elements, cheaper PAW files. The final single points used 500 eV, a shifted 2×2×2 mesh and smearing of 0.1 eV, extrapolated to none, with the files C_GW_new, Cl_h, W_sv. Atoms were moved without spin. r²SCAN's final run was repeated from starting moments for the glass alone, and for another structure if that or a rough test of its own gained over 0.01 eV. The lower counts, and the other methods have no spin. r²SCAN favours moments, so a few μB in a cell needn't mean that the real glass is magnetic. The potential's own forces on the glass alone were subtracted from it, and we added weak springs against the glass's rearrangements, which it puts too low. Sites and tops were ranked by DFT's single points, less the potential's estimate of their further relaxation, and it also chose the steps of DFT's relaxations. The highest saddle was converged on DFT's forces, has a negative curvature along its mode, and was relaxed to both sides. The energies of the other sites and tops are r²SCAN's single points at structures that the potential relaxed, and so are too high, and can lie over the converged saddle. The chain's neighbours and jumps are all the potential's, and its sample of places is spread evenly over the potential's ranking.", "lab_check": "This sort of case hasn't been checked against measurements. For H in metallic glasses, the same calculation mostly gave barriers that were too high, by 30 to 80%, and too low a D.", "known_errors": "Six cells with H, O or F were repeated in r²SCAN in four ways: on a 3×3×3 mesh, at 600 eV with more exact PAW files, relaxed on the final settings, and in a second program (our DFT code). The activation energy of diffusion moved by at most 0.08 eV or 6%, and the solution energy by at most 0.03 eV or 14% for H, and 0.11 eV or 3% for O and F. The search can err by more. A harder map, from another seed, changed neither energy in three cells with H. In six with O or F it left the solution energy alone, and changed the activation energy by −7 to +3%, or once by −13% through a fall of the glass's own. In three with Cl it moved the solution energy by −0.9 to +0.2 eV (up to 70%), and the activation energy by −8 to +39%. Relaxing four more sites in DFT gave a lower total energy in 2 of 12 cells with O or F, by 8 and 24% of the activation energy, perhaps through falls of the glass's own. No other guest had these tests. They came before a further search, with the guest in each host atom's place, which a cell names if it had it. Between the cells of one glass, the activation energy of diffusion has a standard deviation of about 15%. The solution energy's is 0.06 eV for H in alloys and 0.2 eV in nitrides and carbides (of a typical 0.4 eV), 0.2 to 0.3 eV for N, O and F (about 10%), 0.3 to 0.4 eV for B, C and Cl (35 to 50%), and 0.2, 0.45 and 0.7 eV for He, S and Ar (about 20%). Br's is 0.7 eV, as large as its typical value. A smaller difference between two hosts may be chance.", "the_host": {"cells": "3 periodic cells with no surface, chosen from four or five for a low energy and no strong Bragg peak, though so small a cell can be partly ordered or demixed. Learned potentials quenched them from the melt (NEP89, under 1 GPa, at about 200 and 800 K/ps). The learned PET-MAD-S 1.6 annealed each briefly and kept whichever of 510 or more local disturbances, swaps of unlike atoms among them, lowered it, and r²SCAN relaxed it to about zero stress, in our DFT code, which also gave its density and modulus. Such a glass can still settle further, and a deposited film can be more porous, less pure or crystalline.", "atoms_in_a_cell": {"C": 36, "W": 72}, "density_g_cm3": 16.52, "rough_bulk_modulus_GPa": 310.0}, "definitions": "The guest is one added, neutral atom in a cell of fixed size. No atom is taken out, so a slow reaction with the film could end lower. Its solution energy is that of the lowest site found, over the glass and one atom's share of Cl₂ gas, in the same method. The activation energy of permeation is that of the highest saddle on the lowest chain of hops found that repeats without end, in whichever direction is easiest, from the same zero, and can be negative. That of diffusion is the difference of the two. Both are for a dilute guest that has found the lowest site, with no pores, surfaces or other guests, and none of the three includes vibrations. A chain restores the glass once in each period, so any easier way that leaves it changed, as by trading places with its atoms, is missed. Sites at which the potential shows that the glass has had a fall of its own aren't used. Where DFT still finds that the glass's moves at the site or the saddle lower it without the guest, that energy counts from the lower glass. The guest's own damage can hide such a fall, and none is taken out of the total energies of the chain and the other places. Vibrations are the guest's own, harmonic, with the host held, and at the saddle the two highest count. All three can be real there, since the unstable mode also moves the host. A zero-point term is to be added to its energy. D can be off by several orders of magnitude, and by most when cold. It's the chain's mean squared jump times the quantum harmonic rate from the lowest site over the highest saddle, with no tunnelling, no other sites filled and no other saddles. Its mean over the cells is geometric. A partial volume comes from the rise in pressure and the host's rough bulk modulus, and so does the estimated change at a relaxed volume, which isn't included in any value. Neighbours are at most 15% farther than the nearest atom, or 28% once each distance is divided by the sum of the two covalent radii. atoms_near gives the x, y and z from the guest, in Å, of the atoms within 3.4 Å. Charges are Bader's.", "means_over_the_cells": {"solution_energy_eV": {"PBEsol": 1.48, "RPBE": 1.99}, "activation_energy_of_permeation_eV": {"r²SCAN": 5.44, "PBEsol": 5.05, "RPBE": 5.49}, "activation_energy_of_diffusion_eV": {"r²SCAN": 3.89, "PBEsol": 3.57, "RPBE": 3.5}, "zero-point_terms_eV": {"r²SCAN": {"solution_energy": 0.04, "activation_energy_of_permeation": 0.03, "activation_energy_of_diffusion": -0.01}}, "log10_of_D_in_m²_per_s": {"25 °C": {"r²SCAN": -72.8, "PBEsol": -67.3, "RPBE": -66.1, "spread": 6.7}, "100 °C": {"r²SCAN": -59.5, "PBEsol": -55.2, "RPBE": -54.2, "spread": 5.3}, "400 °C": {"r²SCAN": -36.1, "PBEsol": -33.7, "RPBE": -33.1, "spread": 3.0}}, "log10_of_the_ideal_gas's_pressure_in_bar_that_half_fills_the_lowest_site": {"25 °C": {"r²SCAN": 62.8, "PBEsol": 60.7, "RPBE": 77.9, "spread": 17.2}, "100 °C": {"r²SCAN": 52.2, "PBEsol": 50.5, "RPBE": 64.2, "spread": 13.8}, "400 °C": {"r²SCAN": 33.1, "PBEsol": 32.2, "RPBE": 39.8, "spread": 7.6}}}, "methods_agree_on_the_sign_of": {"solution_energy": true, "activation_energy_of_permeation": true}, "methods'_spread_as_a_%_of_the_activation_energy_of_diffusion": 10, "by_cell": {"cell 1": {"search": "On the potential, 220 starts, 100 shakes of the lower sites and 665 rough paths gave sites at 107 places over 1 Å apart, and 73 saddles. No saddles were found to join 32 of the paths that were refined, which count by their highest points. Of its 247 minima, 48 weren't used, as the glass there had made a move that, on the potential, also lowers it without the guest. In its further search for the lowest site, 1091 starts had the guest in a host atom's place, and that atom in a hole beside it.", "solution_energy_eV": {"PBEsol": 1.88, "RPBE": 2.15}, "activation_energy_of_permeation_eV": {"PBEsol": 5.47, "RPBE": 6.08}, "activation_energy_of_diffusion_eV": {"PBEsol": 3.6, "RPBE": 3.93}, "r²SCAN": {"lowest_site": {"neighbours_Å": "W 2.36, W 2.37, W 2.45, W 2.50", "charge_e": -0.73, "cell's_moment_μB": {"with_the_guest": 0.0, "glass_alone": 0.0}, "wavenumbers_per_cm": "227, 292, 422", "partial_volume_Å³": 23.8, "estimated_change_at_a_relaxed_volume_eV": -0.57, "host's_largest_move_Å": "C 1.56", "without_the_guest": "the glass relaxes to another state, at +0.99 eV on the searches' settings"}, "highest_saddle": {"neighbours_Å": "W 2.26, W 2.32, W 2.36, W 2.43, C 2.58", "charge_e": -0.78, "cell's_moment_μB": {"with_the_guest": 0.0, "glass_alone": 0.0}, "wavenumbers_per_cm": "271, 356, 465", "partial_volume_Å³": 20.3, "estimated_change_at_a_relaxed_volume_eV": -0.36, "host's_largest_move_Å": "C 2.14", "without_the_guest": "the glass relaxes to another state, at -0.41 eV on the searches' settings", "atoms_near": "W -2.04 0.93 0.26; W -0.84 -0.28 -2.15; W 0.75 -2.07 0.85; W 2.07 1.05 0.71; C 2.38 -0.95 0.21; C -0.96 2.64 0.49; W 2.32 -0.17 -1.75; C 0.82 0.86 -2.75; W -1.85 -1.08 2.15; W 0.89 -0.49 2.96; C 1.03 1.57 2.58; C -1.20 -2.80 1.15"}, "total_energies_over_the_lowest_site's_on_the_searches'_settings_eV": {"an_even_sample_of_the_places": [["1 C, 4 W", 1.57], ["5 W", 1.71], ["2 C, 5 W", 2.58], ["1 C, 5 W", 2.85], ["5 W", 2.97], ["1 C, 4 W", 3.74], ["6 W", 3.64], ["1 C, 4 W", 4.02], ["1 C, 6 W", 4.69], ["1 C, 4 W", 5.69]], "one_period_of_the_chain": [{"from": "1 C, 4 W", "site_eV": 3.19, "jump_Å": 0.7, "through": "1 C, 4 W", "converged_saddle_eV": 4.09}, {"from": "1 C, 4 W", "site_eV": 4.61, "jump_Å": 0.1, "saddle": "none in DFT"}, {"from": "1 C, 4 W", "site_eV": 4.3, "jump_Å": 0.5, "through": "1 C, 4 W", "top_eV": 4.45}, {"from": "1 C, 4 W", "site_eV": 3.9, "jump_Å": 1.6, "through": "1 C, 4 W", "rough_path's_top_eV": 4.01}, {"from": "3 C, 4 W", "site_eV": 2.61, "jump_Å": 0.3, "through": "2 C, 4 W", "top_eV": 2.62}, {"from": "1 C, 4 W", "site_eV": 2.46, "jump_Å": 0.3, "through": "2 C, 4 W", "top_eV": 2.98}, {"from": "5 W", "site_eV": 2.24, "jump_Å": 1.1, "through": "1 C, 5 W", "rough_path's_top_eV": 2.55}, {"from": "5 W", "site_eV": 1.99, "jump_Å": 1.4, "through": "2 C, 5 W", "top_eV": 4.36}, {"from": "3 C, 6 W", "site_eV": 3.84, "jump_Å": 1.5, "saddle": "none on the potential"}, {"from": "7 W", "site_eV": 3.35, "jump_Å": 0.6, "through": "7 W", "top_eV": 3.49}, {"from": "1 C, 6 W", "site_eV": 3.51, "jump_Å": 0.6, "saddle": "none on the potential"}, {"from": "1 C, 6 W", "site_eV": 3.1, "jump_Å": 1.6, "through": "1 C, 5 W", "top_eV": 4.13}, {"from": "1 C, 5 W", "site_eV": 3.34, "jump_Å": 0.6, "through": "1 C, 5 W", "top_eV": 3.51}, {"from": "5 W", "site_eV": 3.04, "jump_Å": 1.8, "through": "4 W", "top_eV": 3.07}, {"from": "1 C, 5 W", "site_eV": 1.06, "jump_Å": 0.5, "through": "2 C, 5 W", "top_eV": 1.59}, {"from": "2 C, 5 W", "site_eV": 1.19, "jump_Å": 1.7, "through": "1 C, 5 W", "top_eV": 3.08}, {"from": "1 C, 6 W", "site_eV": 2.92, "jump_Å": 0.6, "saddle": "none on the potential"}, {"from": "2 C, 5 W", "site_eV": 2.58, "jump_Å": 1.3, "through": "2 C, 6 W", "top_eV": 2.94}, {"from": "2 C, 4 W", "site_eV": 2.04, "jump_Å": 0.1, "through": "2 C, 4 W", "top_eV": 3.14}, {"from": "2 C, 4 W", "site_eV": 2.53, "jump_Å": 1.4, "through": "1 C, 3 W", "rough_path's_top_eV": 2.93}, {"from": "1 C, 5 W", "site_eV": 2.57, "jump_Å": 1.3, "through": "5 W", "top_eV": 3.27}, {"from": "1 C, 5 W", "site_eV": 2.42, "jump_Å": 2.4, "through": "1 C, 5 W", "rough_path's_top_eV": 3.09}, {"from": "1 C, 4 W", "site_eV": 2.83, "jump_Å": 0.2, "through": "3 C, 4 W", "top_eV": 3.05}, {"from": "2 C, 4 W", "site_eV": 2.65, "jump_Å": 0.2, "through": "1 C, 4 W", "top_eV": 2.76}, {"from": "1 C, 4 W", "site_eV": 2.65, "jump_Å": 1.9, "through": "1 C, 4 W", "rough_path's_top_eV": 3.55}, {"from": "2 C, 5 W", "site_eV": 2.21, "jump_Å": 0.4, "through": "1 C, 5 W", "top_eV": 2.63}, {"from": "1 C, 5 W", "site_eV": 2.56, "jump_Å": 1.1, "through": "1 C, 4 W", "top_eV": 3.2}]}}}, "cell 2": {"search": "On the potential, 220 starts, 100 shakes of the lower sites and 687 rough paths gave sites at 123 places over 1 Å apart, and 32 saddles. No saddles were found to join 23 of the paths that were refined, which count by their highest points. In its further search for the lowest site, 1075 starts had the guest in a host atom's place, and that atom in a hole beside it.", "solution_energy_eV": {"PBEsol": 1.0, "RPBE": 1.7}, "activation_energy_of_permeation_eV": {"r²SCAN": 5.06, "PBEsol": 4.78, "RPBE": 5.24}, "activation_energy_of_diffusion_eV": {"r²SCAN": 3.82, "PBEsol": 3.78, "RPBE": 3.54}, "r²SCAN": {"lowest_site": {"neighbours_Å": "W 2.36, W 2.36, W 2.44, W 2.50, C 2.63, W 2.88", "charge_e": -0.74, "cell's_moment_μB": {"with_the_guest": 0.0, "glass_alone": 0.0}, "wavenumbers_per_cm": "294, 324, 378", "partial_volume_Å³": 15.1, "estimated_change_at_a_relaxed_volume_eV": -0.27, "host's_largest_move_Å": "C 2.50", "without_the_guest": "the glass relaxes to another state, at +1.05 eV on the searches' settings"}, "highest_saddle": {"neighbours_Å": "W 2.28, W 2.35, W 2.35, W 2.40, C 2.41, C 2.48, W 2.88", "charge_e": -0.73, "cell's_moment_μB": {"with_the_guest": 0.0, "glass_alone": 0.0}, "wavenumbers_per_cm": "326, 382, 402", "partial_volume_Å³": 20.5, "estimated_change_at_a_relaxed_volume_eV": -0.45, "host's_largest_move_Å": "W 0.82", "without_the_guest": "the glass relaxes to another state, at +0.01 eV on the searches' settings"}, "total_energies_over_the_lowest_site's_on_the_searches'_settings_eV": {"an_even_sample_of_the_places": [["1 C, 5 W", 2.36], ["5 W", 2.54], ["2 C, 5 W", 3.54], ["1 C, 6 W", 3.28], ["4 W", 4.34], ["5 W", 4.63], ["1 C, 5 W", 4.57], ["1 C, 4 W", 4.9], ["1 C, 5 W", 5.57], ["2 C, 5 W", 6.76]], "one_period_of_the_chain": [{"from": "2 C, 4 W", "site_eV": 2.96, "jump_Å": 1.6, "through": "2 C, 5 W", "converged_saddle_eV": 3.86}, {"from": "2 C, 5 W", "site_eV": 4.4, "jump_Å": 0.8, "saddle": "none in DFT"}, {"from": "2 C, 5 W", "site_eV": 2.88, "jump_Å": 2.5, "through": "3 C, 4 W", "rough_path's_top_eV": 3.05}, {"from": "1 C, 5 W", "site_eV": 2.13, "jump_Å": 2.6, "through": "3 W", "top_eV": 3.95}, {"from": "5 W", "site_eV": 3.09, "jump_Å": 2.4, "through": "1 C, 5 W", "top_eV": 3.64}, {"from": "3 C, 5 W", "site_eV": 2.3, "jump_Å": 0.6, "through": "1 C, 5 W", "rough_path's_top_eV": 2.8}, {"from": "1 C, 5 W", "site_eV": 2.5, "jump_Å": 2.6, "through": "1 C, 3 W", "top_eV": 4.45}, {"from": "1 C, 4 W", "site_eV": 3.62, "jump_Å": 1.5, "through": "1 C, 4 W", "rough_path's_top_eV": 3.72}, {"from": "1 C, 4 W", "site_eV": 2.04, "jump_Å": 0.1, "through": "1 C, 4 W", "top_eV": 1.98}, {"from": "1 C, 4 W", "site_eV": 1.77, "jump_Å": 1.3, "through": "1 C, 6 W", "rough_path's_top_eV": 2.35}, {"from": "3 C, 5 W", "site_eV": 1.42, "jump_Å": 0.1, "through": "2 C, 5 W", "top_eV": 1.82}, {"from": "1 C, 6 W", "site_eV": 1.83, "jump_Å": 0.8, "through": "1 C, 6 W", "rough_path's_top_eV": 3.02}, {"from": "3 C, 5 W", "site_eV": 2.92, "jump_Å": 1.1, "through": "2 C, 6 W", "rough_path's_top_eV": 3.25}, {"from": "2 C, 4 W", "site_eV": 2.37, "jump_Å": 0.4, "through": "1 C, 4 W", "top_eV": 2.78}]}}}, "cell 3": {"search": "On the potential, 220 starts, 100 shakes of the lower sites and 733 rough paths gave sites at 115 places over 1 Å apart, and 55 saddles. No saddles were found to join 34 of the paths that were refined, which count by their highest points. In its further search for the lowest site, 1096 starts had the guest in a host atom's place, and that atom in a hole beside it.", "solution_energy_eV": {"PBEsol": 1.56, "RPBE": 2.11}, "activation_energy_of_permeation_eV": {"r²SCAN": 5.04, "PBEsol": 4.89, "RPBE": 5.14}, "activation_energy_of_diffusion_eV": {"r²SCAN": 3.33, "PBEsol": 3.33, "RPBE": 3.03}, "r²SCAN": {"lowest_site": {"neighbours_Å": "W 2.38, W 2.44, W 2.47, W 2.82, W 3.04, W 3.04", "charge_e": -0.69, "cell's_moment_μB": {"with_the_guest": 0.0, "glass_alone": 0.0}, "wavenumbers_per_cm": "227, 254, 352", "partial_volume_Å³": 17.1, "estimated_change_at_a_relaxed_volume_eV": -0.35, "host's_largest_move_Å": "W 2.31", "without_the_guest": "the glass relaxes to another state, at +0.98 eV on the searches' settings", "atoms_near": "W -0.83 -2.21 0.31; W 1.97 -1.44 0.10; W -0.13 -1.23 -2.14; C 0.45 2.76 -0.33; W -0.04 2.34 1.57; C -1.96 1.75 1.08; C 0.01 0.76 -2.82; W 2.11 0.48 -2.13; W -2.03 0.03 2.26; W 0.67 -1.34 2.66; W -2.33 0.55 -2.05; C 3.15 0.33 -0.43; C -2.32 -1.81 -1.33; C 2.57 -0.58 2.15"}, "highest_saddle": {"neighbours_Å": "W 2.38, W 2.39, W 2.41, W 2.43, C 2.55, C 2.55, C 2.60, W 2.82", "charge_e": -0.7, "cell's_moment_μB": {"with_the_guest": 0.0, "glass_alone": 0.0}, "wavenumbers_per_cm": "283, 318, 390", "partial_volume_Å³": 22.6, "estimated_change_at_a_relaxed_volume_eV": -0.55, "host's_largest_move_Å": "W 1.12", "without_the_guest": "the glass relaxes back"}, "total_energies_over_the_lowest_site's_on_the_searches'_settings_eV": {"an_even_sample_of_the_places": [["3 C, 6 W", 1.21], ["1 C, 5 W", 2.24], ["2 C, 5 W", 2.06], ["1 C, 6 W", 2.77], ["5 W", 2.99], ["1 C, 6 W", 3.54], ["1 C, 5 W", 3.63], ["4 W", 3.55], ["2 C, 6 W", 4.7], ["5 W", 4.68]], "one_period_of_the_chain": [{"from": "2 C, 5 W", "site_eV": 3.42, "jump_Å": 1.2, "through": "2 C, 5 W", "converged_saddle_eV": 3.6}, {"from": "2 C, 5 W", "site_eV": 1.89, "jump_Å": 1.3, "through": "1 C, 4 W", "rough_path's_top_eV": 3.22}, {"from": "4 W", "site_eV": 3.04, "jump_Å": 0.1, "through": "4 W", "top_eV": 3.05}, {"from": "4 W", "site_eV": 3.02, "jump_Å": 3.3, "through": "1 C, 5 W", "rough_path's_top_eV": 3.85}, {"from": "1 C, 6 W", "site_eV": 0.77, "jump_Å": 0.8, "saddle": "none on the potential"}, {"from": "1 C, 6 W", "site_eV": 1.18, "jump_Å": 2.0, "through": "2 C, 5 W", "top_eV": 3.83}, {"from": "5 W", "site_eV": 1.59, "jump_Å": 0.2, "through": "5 W", "top_eV": 1.54}, {"from": "5 W", "site_eV": 0.96, "jump_Å": 1.3, "through": "3 C, 6 W", "top_eV": 1.36}, {"from": "3 C, 6 W", "site_eV": 1.21, "jump_Å": 3.6, "through": "3 C, 4 W", "rough_path's_top_eV": 3.8}, {"from": "2 C, 5 W", "site_eV": 1.83, "jump_Å": 1.9, "through": "1 C, 4 W", "top_eV": 3.59}, {"from": "4 W", "site_eV": 2.71, "jump_Å": 0.5, "saddle": "none on the potential"}, {"from": "1 C, 4 W", "site_eV": 1.09, "jump_Å": 1.4, "through": "1 C, 6 W", "rough_path's_top_eV": 1.59}, {"from": "1 C, 4 W", "site_eV": 1.51, "jump_Å": 0.7, "through": "2 C, 5 W", "top_eV": 2.8}, {"from": "2 C, 5 W", "site_eV": 2.29, "jump_Å": 1.3, "through": "2 C, 6 W", "top_eV": 2.7}, {"from": "1 C, 5 W", "site_eV": 2.48, "jump_Å": 2.2, "through": "2 C, 5 W", "rough_path's_top_eV": 2.86}, {"from": "1 C, 5 W", "site_eV": 2.17, "jump_Å": 0.8, "through": "1 C, 5 W", "rough_path's_top_eV": 2.84}, {"from": "1 C, 7 W", "site_eV": 2.16, "jump_Å": 0.2, "through": "1 C, 6 W", "rough_path's_top_eV": 3.87}, {"from": "1 C, 5 W", "site_eV": 1.93, "jump_Å": 2.7, "through": "1 C, 6 W", "rough_path's_top_eV": 4.01}, {"from": "2 C, 5 W", "site_eV": 1.95, "jump_Å": 1.8, "through": "1 C, 5 W", "rough_path's_top_eV": 3.76}, {"from": "1 C, 6 W", "site_eV": 2.91, "jump_Å": 0.2, "through": "1 C, 6 W", "top_eV": 3.35}, {"from": "1 C, 5 W", "site_eV": 3.48, "jump_Å": 0.8, "through": "1 C, 6 W", "rough_path's_top_eV": 3.5}, {"from": "2 C, 5 W", "site_eV": 2.76, "jump_Å": 0.9, "through": "2 C, 4 W", "rough_path's_top_eV": 3.49}]}}}}, "doubts": ["Some of these results are doubtful; see the notes after them."], "notes_on_the_results": {"doubts": ["In cell 1, some or all of the glass's moves at the highest saddle lead, without the guest, to a state 0.53 eV lower in r²SCAN. That energy counts from the lower glass, and the values that rest on it are unsure by as much.", "In cell 1, at the lowest site one of the host's C atoms has moved 1.6 Å, to another place. The search can miss lower sites of that sort, and the way to this one wasn't calculated.", "In cell 1, the motion across the highest saddle is chiefly that of the host's atoms, so the guest's own vibrations give a poor prefactor.", "In cell 2, at the lowest site one of the host's C atoms has moved 2.5 Å, to another place. The search can miss lower sites of that sort, and the way to this one wasn't calculated.", "In cell 2, the motion across the highest saddle is chiefly that of the host's atoms, so the guest's own vibrations give a poor prefactor.", "In cell 3, at the lowest site one of the host's W atoms has moved 2.3 Å, to another place. The search can miss lower sites of that sort, and the way to this one wasn't calculated.", "In cell 3, the motion across the highest saddle is chiefly that of the host's atoms, so the guest's own vibrations give a poor prefactor."]}, "run_times": ["r²SCAN relaxation of the glass alone, in VASP, 3 runs (108 atoms): 370 to 454 s each on 16 vCPUs (AMD EPYC, Intel Xeon).", "a map of the guest's sites and hops on the learned potential PET-MAD-S 1.6, 3 runs (109 atoms): 4,321 to 8,178 s each on 32 vCPUs (AMD EPYC, Intel Xeon).", "r²SCAN single points, relaxations and vibrations at the guest's sites, in VASP, 4 runs (109 atoms): 659 to 2,913 s each on 32 vCPUs (AMD EPYC).", "final r²SCAN single point without spin, in VASP, 10 runs (108 to 109 atoms): 919 to 1,339 s each on 32 vCPUs (AMD EPYC, Intel Xeon).", "final r²SCAN single point with spin, in VASP, 3 runs (108 atoms): 1,784 to 2,556 s each on 32 vCPUs (AMD EPYC).", "r²SCAN single points with and without spin, in VASP, 7 runs (108 to 109 atoms): 439 to 601 s each on 16 vCPUs (AMD EPYC, Intel Xeon).", "final PBEsol single point without spin, in VASP, 10 runs (108 to 109 atoms): 358 to 1,262 s each on 32 vCPUs (AMD EPYC, Intel Xeon).", "final RPBE single point without spin, in VASP, 10 runs (108 to 109 atoms): 588 to 1,178 s each on 32 vCPUs (AMD EPYC, Intel Xeon).", "r²SCAN relaxation of the glass with its guest taken out, in VASP, 20 runs (108 atoms): 500 to 2,530 s each on 16 vCPUs (AMD EPYC, Intel Xeon).", "r²SCAN single points, saddles and vibrations along the guest's chains of hops, in VASP, 3 runs (109 atoms): 10,028 to 18,007 s each on 32 vCPUs (AMD EPYC, Intel Xeon).", "the guest in the host's atoms' places, on the learned potential PET-MAD-S 1.6, 3 runs (109 atoms): 1,513 to 2,437 s each on 32 vCPUs (AMD EPYC, Intel Xeon).", "r²SCAN single points of the guest's gas or crystal, in VASP (2 atoms): 239 s on 16 vCPUs (AMD EPYC).", "PBEsol single points of the guest's gas or crystal, in VASP (2 atoms): 205 s on 16 vCPUs (AMD EPYC).", "RPBE single points of the guest's gas or crystal, in VASP (2 atoms): 205 s on 16 vCPUs (AMD EPYC)."]}